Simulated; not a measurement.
{"property": "adsorption energy", "adsorbate": "HfI4", "adsorbate_name": "hafnium tetraiodide", "adsorbate_formula": "HfI4", "surface": "Ir(111), with a quarter layer of O in fcc hollows (2×2)", "series": ["Adsorption of compounds of Hf on Ir(111), with a quarter layer of O in fcc hollows (2×2), changing the ligands", "Adsorption of HfI4 on metals with adsorbed O, changing the metal, with its usual cover of O"], "definition": "The energy of the slab with one adsorbate, less those of the relaxed clean slab and the free adsorbate, so that a negative one means binding. It has no zero-point, thermal or spin–orbit term.", "method": "Plane-wave PAW DFT, with a dipole correction and Gaussian smearing of 0.2 eV, extrapolated to none. r²SCAN+rVV10 relaxed the slabs at a cutoff of 570 eV with a shifted 2×2 mesh, and their energies are single points with a shifted 3×3 mesh. rev-vdW-DF2 and vdW-DF2 each relaxed the lowest structure and its references again, with no search of its own (so a looser form may be lower in it) and with the slab scaled to its own lattice, at 510 eV (570 for vdW-DF2). The free adsorbate is in a box, at Γ with 0.01 eV of smearing. The DFT code's cutoffs are the middle of a smooth edge, and its single points have its search for lower electronic states. The slab's runs have no spin.", "slab": "The slab was cut from the bulk crystal, with 4 atomic layers. The lowest 2 are held at the bulk's places. Its cell has 64 Ir and 4 O, and one adsorbate on one side, which is 0.98 per nm².", "search": "The learned potential PET-MAD with D3 and another learned potential proposed poses from 208 starts and 48 further moves. DFT took a few steps in 12 trials, and went on to relax 6. The search was for the whole molecule, and didn't look for its reactions, whose products may lie much lower. Starts were put in contact, so a barrier may lie between the gas and a structure here.", "known_errors": "This sort of face wasn't checked against measurements. On others r²SCAN+rVV10 mostly bound small adsorbates too strongly, with mean errors of 23% for atoms, radicals and CO on bare metals, 31% for other molecules there and 41% on bare conducting compounds. Against the RPA on its own structures, on Cu, Ru, Mo and TiN, r²SCAN+rVV10 bound molecules more strongly by 0.42 eV on average (44%, in 38 cases), and atoms and radicals by 0.45 eV (12%, in 17). rev-vdW-DF2 did so by 21% and 13%. In 70 random cases, two searches that were at least as thorough as this one differed by over 0.05 eV in five (by up to 1.2 eV, or about 50%), and in a sixth only one of them found a minimum with the molecule whole. So a lower structure is missed in a few per cent or more. In 25 cases, 1.3 to 2 times the area moved the energy by 0.02 eV on average (1%), and 0.19 at most. On ten metallic faces two more held layers moved CO's and O's energies by 0.06 eV on average (2%), and by 0.13 at most. ", "doubts": ["Some of these results are doubtful; see the notes after them."], "adsorption_energy_eV": {"r²SCAN+rVV10": -4.48, "rev-vdW-DF2": -4.02, "vdW-DF2": null}, "why_null": {"vdW-DF2": "It didn't keep this form in that functional. It is split into HfI3 (bonded to the surface's Ir and O) and I (bonded to the surface's Ir). Within the adsorbate 1 Hf–I bond opened. Within the slab 3 Ir–O bonds opened and 1 Ir–O bond formed."}, "agreement": "The 2 functionals agree on the sign. They span 0.46 eV, or 10% of r²SCAN+rVV10's value.", "lower_product_from_another_start": {"about": "So in r²SCAN+rVV10 the whole adsorbate is at best metastable. The barrier to this wasn't calculated and may be high, and other products may lie lower.", "binding": "It is split into HfI3 (bonded to the surface's Ir and O) and I (bonded to the surface's Ir). Within the adsorbate 1 Hf–I bond opened. Within the slab 2 Ir–O bonds opened.", "energy_from_the_same_zero_eV": {"r²SCAN+rVV10": -5.13, "rev-vdW-DF2": -4.61, "vdW-DF2": null}, "why_null": {"vdW-DF2": "It didn't keep this form in that functional. It is split into HfI2 (bonded to the surface's Ir and O) and 2 × I (bonded to the surface's Ir). Within the adsorbate 2 Hf–I bonds opened. Within the slab 4 Ir–O bonds opened."}}, "in_r²SCAN+rVV10": {"geometry": {"about": "A bond here is a distance within 0.4 Å of the sum of two covalent radii, or 0.3 Å with H.", "binding": "Its Hf is bonded to 2 Ir and 1 O of the surface; 2 of its I are each bonded to 2 Ir of the surface; 1 of its I is bonded to 3 Ir of the surface. Within the slab 3 Ir–O bonds opened and 1 Ir–O bond formed.", "bonds_to_the_surface": {"adsorbate Hf (which had bonds to 4 I) to surface O (which had bonds to 3 Ir)": {"ang": [1.86], "bond_index_ICOBI": [1.33]}, "adsorbate Hf (which had bonds to 4 I) to surface Ir (which had 1 O among its neighbours)": {"ang": [2.72, 2.97], "bond_index_ICOBI": [0.5, 0.27]}, "adsorbate I (which had bonds to 1 Hf) to surface Ir": {"ang": [2.72, 2.87], "bond_index_ICOBI": [0.34, 0.23]}, "adsorbate I (which had bonds to 1 Hf) to surface Ir (which had 1 O among its neighbours)": {"ang": [2.73, 2.78, 2.8, 2.83, 3.17], "bond_index_ICOBI": [0.3, 0.3, 0.28, 0.23, 0.07]}}, "height_of_its_lowest_I_over_the_outermost_O_ang": 0.92, "its_most_changed_bonds_free_and_adsorbed_ang": {"Hf–I": [[2.661, 3.278], [2.661, 3.024], [2.661, 2.975], [2.661, 2.775]]}, "largest_move_in_the_slab_but_for_H_ang": {"O": 3.25}, "shortest_distance_to_its_periodic_images_ang": 5.66}, "parts_of_the_energy_eV": {"straining_the_slab": 2.34, "straining_the_adsorbate": 3.99, "between_its_periodic_images_without_the_slab": -0.05, "joining_the_two_in_those_shapes": -10.76}, "rVV10's_term_within_the_whole_eV": -1.31, "bader_charges_e": {"net_on_the_adsorbate's_atoms": 1.16, "at_its_closest_bonds_before_and_after": {"surface O (which had bonds to 3 Ir)": [-0.83, -1.01], "adsorbate Hf (which had bonds to 4 I)": [2.0, 2.12], "surface Ir": [-0.06, -0.05], "adsorbate I (which had bonds to 1 Hf)": [-0.5, -0.11]}}, "dipole_of_the_free_adsorbate_debye": 0.01, "work_function_clean_and_covered_eV": [5.76, 5.49], "d_band_centre_of_the_clean_site_from_the_fermi_level_eV": {"Ir": -2.52}, "vibrations": {"about": "Harmonic and unscaled. The slab is fixed but for atoms bonded to the adsorbate (unless 6.5 or more times as heavy as their partner), so some modes are partly the slab's. The zero-point change is with all of it fixed. The adsorbed list has only modes with over 12% of their kinetic energy on the adsorbate, so it may lack the Hf–O stretching against the surface, in which mostly the slab's lighter atom moves. Modes against the surface are rough, and those under 100 cm⁻¹ aren't listed.", "free_per_cm": [218, 217, 217, 166], "adsorbed_per_cm": [182, 177, 169, 157, 146, 140, 137, 130, 111, 110, 100], "change_of_zero_point_energy_on_adsorption_eV": 0.02}, "other_relaxed_structures": [{"binding": "Its Hf is bonded to 3 Ir of the surface; 3 of its I are each bonded to 1 Ir of the surface.", "closest_bonds": ["adsorbate Hf (which had bonds to 4 I) to surface Ir (which had 1 O among its neighbours), 2.82 Å", "adsorbate Hf (which had bonds to 4 I) to surface Ir (which had 1 O among its neighbours), 2.82 Å"], "energy_from_the_same_zero_eV": -4.31}, {"binding": "Its Hf is bonded to 2 Ir and 1 O of the surface; 2 of its I are each bonded to 2 Ir of the surface; 1 of its I is bonded to 1 Ir of the surface. Within the slab 2 Ir–O bonds opened.", "closest_bonds": ["adsorbate Hf (which had bonds to 4 I) to surface O (which had bonds to 3 Ir), 1.86 Å", "adsorbate Hf (which had bonds to 4 I) to surface Ir (which had 1 O among its neighbours), 2.75 Å"], "energy_from_the_same_zero_eV": -4.25}], "structure": {"about": "In Å, from the slab's nearest atom, with z along the outward normal.", "cell_ang": [[10.844, 0.0, 0.0], [-5.422, 9.391, 0.0], [0.0, 0.0, 29.0]], "adsorbate": ["Hf -1.75 0.53 0.33", "I -4.96 1.16 0.31", "I -1.90 0.61 3.10", "I -2.75 -2.27 0.51", "I -1.71 3.55 0.38"], "nearest_atoms_of_the_slab": ["O 0.00 0.00 0.00", "Ir -5.45 -0.05 -2.07", "Ir -2.76 -0.06 -2.13", "Ir -1.39 2.30 -2.03", "Ir -4.13 2.29 -2.09", "Ir -4.05 -2.37 -1.96", "Ir -1.42 -2.40 -1.99", "Ir -2.76 4.62 -2.08", "Ir -0.02 -0.04 -2.04", "Ir 0.02 4.58 -2.07", "O -5.55 -3.19 -0.85", "O 0.07 -3.22 -0.82", "Ir -6.84 2.34 -2.08", "O -8.20 1.48 -0.79", "Ir -2.74 -4.77 -2.11"]}}, "as_the_other_functionals_relaxed_it": {"rev-vdW-DF2": {"lattice_longer_by_percent": 0.6, "binding": "Its Hf is bonded to 2 Ir and 1 O of the surface; 3 of its I are each bonded to 2 Ir of the surface. Within the slab 3 Ir–O bonds opened and 1 Ir–O bond formed.", "bond_from_its_Hf_to_O_ang": 1.87}}, "orbital_levels_from_the_vacuum_eV": {"about": "An empty level within 1.2 eV of the vacuum is left out.", "r²SCAN+rVV10": {"free_adsorbate": {"highest_filled": -7.1, "lowest_empty": -3.16}}}, "notes_on_the_results": {"doubts": ["It counts as whole, but has 1 Hf–I bond stretched by over 18%, and so has gone part of the way to a reaction."]}, "runs_below": "They are those on the slab with its adsorbate, and any that ran out of memory. The references' had like inputs, and are left out with their warnings. The first steps were stopped after six on purpose, which the DFT code can call a failure.", "run_times": ["relaxations with a learned potential, and not DFT (73 atoms): 20 s on one shared H100.", "search for poses with the learned potential PET-MAD-S 1.6.0 and D3 (73 atoms): 907 s on 16 vCPUs (Intel Xeon).", "r²SCAN+rVV10 first steps from several poses in the DFT code, 4 runs (73 atoms): 385 to 934 s each on 8 vCPUs (AMD EPYC).", "r²SCAN+rVV10 relaxation, 3 runs (73 atoms): 168 to 412 s each on 8 vCPUs (AMD EPYC, Intel Xeon).", "r²SCAN+rVV10 forces at displaced structures, for vibrations, in the DFT code (73 atoms): 7,737 s on 8 vCPUs (AMD EPYC).", "run in the DFT code that needed more memory: 592 s on 8 vCPUs (AMD EPYC).", "r²SCAN+rVV10 single point (73 atoms): 601 s on 16 vCPUs (AMD EPYC).", "r²SCAN+rVV10 single point, 3 runs (73 atoms): 320 to 493 s each on 8 vCPUs (AMD EPYC).", "rev-vdW-DF2 relaxation, 2 runs (73 atoms): 144 to 270 s each on 8 vCPUs (AMD EPYC, Intel Xeon).", "rev-vdW-DF2 single point, 2 runs (73 atoms): 94 to 136 s each on 8 vCPUs (AMD EPYC, Intel Xeon).", "vdW-DF2 relaxation, 2 runs (73 atoms): 264 to 1,513 s each on 8 vCPUs (AMD EPYC, Intel Xeon).", "vdW-DF2 single point, 2 runs (73 atoms): 106 to 144 s each on 16 vCPUs (AMD EPYC, Intel Xeon)."]}